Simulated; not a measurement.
{"formula": "C9H11N3O2", "space_group": "Cc", "property": "band gap", "method": {"name": "HSE06, without phonons or spin–orbit coupling, but for the values that name the coupling", "program": "dft", "known_error": ""}, "notes": ["Coordinates of k are in the reciprocal axes of the conventional cell."], "structure": {"cell": {"a": 8.68, "b": 19.217, "c": 6.824, "beta": 127.75}, "sites": [["C", "4a", 0, 0.0704, 0], ["C", "4a", -0.0019, 0.1262, 0.8448], ["C", "4a", 0.0063, 0.231, 0.5619], ["C", "4a", 0.0376, 0.3524, 0.4702], ["C", "4a", 0.0744, 0.1133, 0.7177], ["C", "4a", 0.0791, 0.1646, 0.5786], ["C", "4a", 0.0844, 0.3798, 0.7007], ["C", "4a", 0.4195, 0.3081, 0.3188], ["C", "4a", 0.4199, 0.2563, 0.1766], ["H", "4a", 0.0117, 0.4044, 0.0374], ["H", "4a", 0.0209, 0.2674, 0.2862], ["H", "4a", -0.0875, 0.0849, 0.059], ["H", "4a", 0.0568, 0.4853, 0.3978], ["H", "4a", 0.1489, 0.0601, 0.1659], ["H", "4a", 0.1362, 0.0627, 0.7334], ["H", "4a", 0.1452, 0.154, 0.4886], ["H", "4a", 0.1661, 0.348, 0.8675], ["H", "4a", 0.3505, 0.2976, 0.4053], ["H", "4a", 0.3502, 0.2068, 0.1521], ["H", "4a", 0.4412, 0.4782, 0.396], ["O", "4a", 0.093, 0.4641, 0.9265], ["O", "4a", 0.4777, 0.1328, 0.6042], ["N", "4a", 0.0222, 0.2825, 0.4292], ["N", "4a", 0.025, 0.398, 0.3207], ["N", "4a", 0.0314, 0.4421, 0.697]], "relaxed_in": "r²SCAN+rVV10", "starting_structure": "a measured one from the Crystallography Open Database"}, "values": {"band_gap_eV": 3.84, "gap_type": "indirect", "valence_top_at": "Γ", "conduction_bottom_at": "zone-boundary point k = (0.5, 0.5, −0.5)", "least_direct_gap_eV": 3.89, "least_direct_gap_at": "zone-boundary point k = (0.5, 0.5, −0.5)", "band_gap_with_spin_orbit_eV": 3.84}, "ground_state": {"method": "r²SCAN+rVV10", "program": "dft", "energy_above_hull_meV_per_atom": 320, "band_gap_eV": 2.93, "magnetic_order": "none"}, "notes_on_the_results": {"notes": ["Spin–orbit coupling doesn't change the gap in r²SCAN on this structure, and so is taken not to change HSE06's.", "The remaining notes are on the crystal's structure and ground state.", "Its volume ends 8% smaller than in the measured structure from which it began. The calculation leaves out thermal and zero-point expansion."]}, "run_times": {"this_property": ["HSE06 single point with band energies (50 atoms, 24 k-points, bands at 3 k-points): 40 s on 16 vCPUs (AMD EPYC).", "r²SCAN single point, 2 runs (50 atoms): 8 s (24 k-points) and 19 s (90 k-points) on 16 vCPUs (AMD EPYC).", "r²SCAN single point with band energies, 2 runs (50 atoms, 24 k-points): 17 s (bands at 43 k-points) and 21 s (bands at 46 k-points) on 16 vCPUs (AMD EPYC).", "r²SCAN+SOC single point with band energies (50 atoms, 24 k-points, with a search for the band edges over many further k-points): 78 s on 16 vCPUs (AMD EPYC).", "Together these used 49 vCPU-minutes.", "Of these, the runs added for a study of the band edges with spin–orbit coupling (methods run: r²SCAN, r²SCAN+SOC) used 38 vCPU-minutes.", "A calculation may also rest on runs that weren't added for it."]}}